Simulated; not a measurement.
{"material": "amorphous As₃₉Te₃₃Se₂₈", "nominal_atomic_percent": {"As": 39.0, "Se": 28.0, "Te": 33.0}, "how_its_cells_were_made": "A learned potential (a NEP) cooled 6 melts of about 100 atoms (starting temperature 1200 K) at 0.7 K/ps, under 0.3 GPa, and another, PET-MAD, annealed them. VASP, in r²SCAN+rVV10 without spin, then relaxed each glass's atoms and volume at 0 K. The melts were cooled under a load, which was chosen to bring six trial glasses near their measured densities. So fast a quench leaves more disorder than a real glass has, and the composition may really crystallise or unmix.", "cells": 6, "density": {"method": "The volume that VASP's r²SCAN+rVV10 gave after the learned potential's quench.", "known_error": "It was about 4% under the measured density in 32 chalcogenide glasses and films.", "g_per_cm3": 5.0}, "thermal_conductivity": {"method": "Calculated by the harmonic theory of Allen and Feldman, in r²SCAN+rVV10 without spin, by our plane-wave PAW DFT code. That relaxed each cell's atoms again at its volume, to 0.003 eV/Å, and found its force constants by perturbation theory, at 300 eV and Γ. They were interpolated to 4×4×4 wavevectors, with the long-ranged forces of the Born charges. Those forces are left out in cells 2, 3, 4, 5 and 6, and the levels there are smeared by 0.05 eV. A mode's diffusivity sums its couplings to the others by the heat flux, and we gave that sum's delta function a Gaussian's standard deviation of 0.32 to 0.34 meV, which is four spacings of the lower half of the modes. The modes have Bose–Einstein statistics, and the structure is frozen at every temperature. Anharmonicity, the long free paths of sound waves, any electrons' heat and a film's interfaces are left out.", "known_error": "It usually reads low, and it failed its check on changes. For about 35 chalcogenide glasses and films at room temperature, it gave a median of about 0.75 of the measured value, and 0.6 to 1.15 for eight in ten. Most bulk selenides read about 0.7, as did Ge₂Sb₂Te₅, the best-measured film, while one laboratory's films and two Te-rich glasses mostly read high. It followed the changes among bulk Ge–Ga–Se glasses, but among like tellurides it did worse than assuming none. Other temperatures are unchecked, and many such glasses soften or crystallise below 600 K.", "numerical_tests": "In tests on about ten chalcogenide cells, another k-point moved the value at 300 K by up to 4%, and the recommended 500 eV by about 1% at most. Leaving out the Born charges' forces lowered it by 2 to 6%. VASP's force constants, with our own sum, gave 7% more in one cell. Twice the atoms moved GeSe₂'s by −1 ± 3%.", "cautions": ["Some of these results are doubtful; see the notes after them."], "at_300_k_w_per_m_k": 0.137, "its_standard_error_over_the_cells": 0.002, "by_cell_at_300_k_w_per_m_k": {"1": 0.144, "2": 0.138, "3": 0.133, "4": 0.134, "5": 0.137, "6": 0.135}, "thermal_diffusivity_at_300_k_mm2_per_s": 0.107, "by_temperature_w_per_m_k": {"100 K": 0.128, "150 K": 0.133, "200 K": 0.135, "250 K": 0.136, "300 K": 0.137, "400 K": 0.137, "500 K": 0.138, "600 K": 0.138}, "notes_on_the_results": {"cautions": ["In cells 3, 5 and 6, some interpolated modes away from Γ are imaginary, and are left out.", "Cell 5: Its response to a field was very uneven, or off by over 10% by the program's estimate, so it was run again without the field."]}}, "minimum_thermal_conductivity": {"method": "Cahill and Pohl's formula, for comparison, with the speeds of sound from Voigt's averages of VASP's r²SCAN+rVV10 elastic constants. For those a learned potential proposed how the ions follow a strain.", "known_error": "It reads high. For about 35 chalcogenides, the value at 300 K was a median 1.3 times the measured one, and 1.1 to 2.1 for eight in ten. Such cells' Young's moduli average about 14% under the measured ones, so the speeds are probably a little low.", "longitudinal_and_transverse_speeds_km_per_s": [2.23, 1.2], "at_300_k_w_per_m_k": 0.26, "at_high_temperature_w_per_m_k": 0.26}, "thermodynamics": {"method": "Our harmonic sums over the same r²SCAN+rVV10 modes of our DFT code, at constant volume.", "known_error": "They weren't checked against measurements. They leave out anharmonicity, expansion, the glass transition and the configurational entropy.", "heat_capacity_j_per_g_k": {"100 K": 0.2, "150 K": 0.231, "200 K": 0.245, "250 K": 0.252, "300 K": 0.257, "400 K": 0.261, "500 K": 0.263, "600 K": 0.264}, "vibrational_entropy_at_300_k_j_per_k_and_mole_of_atoms": 44.8, "zero_point_energy_mev_per_atom": 22.9}, "vibrations": {"method": "Our sums over the same harmonic r²SCAN+rVV10 modes and Allen–Feldman diffusivities of our DFT code, with the cells pooled. A participation ratio is 1 where all atoms share a mode's energy equally.", "known_error": "They weren't checked against measurements. In four cells of various glasses, VASP's wavenumbers agreed within about 5 cm⁻¹ (root mean square). So small a cell describes the lowest band poorly, and overstates a localised mode's participation ratio.", "columns": ["per cent of the modes", "their mean diffusivity in mm²/s", "per cent of the conductivity at 300 K", "their mean participation ratio at Γ", "per cent of the infrared intensity at Γ, by the Born charges of cell 1"], "by_wavenumber_per_cm": {"0 to 20": [3.2, 0.445, 14.1, 0.41, 0.7], "20 to 40": [10.7, 0.262, 27.3, 0.46, 3.0], "40 to 60": [13.3, 0.185, 23.9, 0.44, 4.4], "60 to 80": [12.5, 0.136, 16.5, 0.43, 7.0], "80 to 100": [10.4, 0.089, 8.9, 0.38, 7.1], "100 to 120": [7.0, 0.045, 3.0, 0.24, 4.9], "120 to 140": [4.2, 0.021, 0.8, 0.12, 6.2], "140 to 160": [2.8, 0.011, 0.3, 0.06, 4.1], "160 to 180": [5.2, 0.015, 0.7, 0.09, 8.1], "180 to 200": [6.3, 0.02, 1.1, 0.11, 12.9], "200 to 220": [7.9, 0.021, 1.5, 0.14, 18.0], "220 to 240": [7.6, 0.013, 0.9, 0.11, 9.8], "240 to 260": [6.4, 0.014, 0.8, 0.1, 11.9], "260 to 280": [2.4, 0.008, 0.2, 0.07, 2.2], "280 to 300": [0.1, 0.0, 0.0, 0.02, 0.0], "300 to 320": [0.1, 0.0, 0.0, 0.02, 0.0]}}, "run_times": ["r²SCAN+rVV10 relaxation, perturbation theory with a field and Allen–Feldman sums in our DFT code, 2 runs (97 atoms): 1,013 to 1,039 s each on 16 vCPUs (AMD EPYC).", "r²SCAN+rVV10 relaxation, perturbation theory and Allen–Feldman sums in our DFT code, 5 runs (97 to 103 atoms): 781 to 3,550 s each on 16 vCPUs (AMD EPYC)."]}